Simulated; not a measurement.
{"formula": "CaB6O10", "space_group": "P2_1/c", "property": "phonon spectrum", "method": {"name": "harmonic phonons by finite displacements in r²SCAN", "program": "The DFT code for the forces and phonopy 4.13 for the interpolation, with our own scripts for the force constants and sums", "known_error": "In our tests of r²SCAN on insulators without moments, the highest optical frequency at Γ, without any longitudinal shift, was typically 1.3% from the measured one (91 crystals) and the entropy at 298 K 1.2% (62), with nine in ten within about 6 and 4%, but one soft polar mode was 30% too low."}, "notes": ["The force constants are from frozen waves at 8 distinct wavevectors, on a superlattice that is at least 17 Å across.", "The LO–TO splitting is from Born charges and ε∞ found by perturbation theory with r²SCAN.", "The optical frequencies at Γ are without the shift of the longitudinal modes.", "The sums over the modes are given whether or not the crystal survives to each temperature, and leave out anharmonicity and thermal expansion.", "An instability between the calculated wavevectors could be missed, as could a weak one to a uniform strain.", "The Debye temperature is that of a Debye spectrum with the same mean frequency, and can lie far from the usual one, which rests on the sound waves.", "The dispersion's lines are in the reciprocal axes of the conventional cell, and run from Γ up to the wave that doubles the primitive cell. A point with * is interpolated, which is least sure for the lowest branches, and can make a real mode imaginary. At ζ = 0 the longitudinal modes have their shift for that direction. Only the lowest and the highest modes are listed, and … stands for the rest.", "Wavevectors q are in the reciprocal axes of the conventional cell.", "The remaining notes are on the crystal's structure and ground state.", "The gap in r²SCAN is typically 20 to 30% too narrow, by our tests."], "values": {"has_imaginary_modes": false, "highest_frequency_cm-1": 1525, "optical_frequencies_at_gamma_cm-1": [68, 82, 84, 88, 93, 96, 97, 108, 108, 108, 114, 118, 127, 128, 134, 145, 145, 151, 152, 152, 160, 167, 170, 171, 187, 191, 194, 200, 203, 203, 206, 212, 212, 224, 225, 227, 229, 241, 251, 254, 254, 259, 260, 260, 281, 283, 289, 293, 294, 302, 308, 313, 316, 323, 324, 326, 326, 352, 353, 355, 363, 380, 382, 387, 402, 407, 419, 421, 429, 444, 445, 455, 461, 474, 477, 478, 479, 488, 489, 508, 509, 515, 538, 539, 543, 555, 563, 565, 571, 572, 585, 585, 598, 607, 612, 634, 636, 639, 643, 647, 650, 654, 655, 660, 660, 667, 671, 672, 676, 679, 691, 698, 700, 701, 702, 707, 712, 714, 721, 728, 758, 771, 772, 780, 783, 791, 797, 797, 802, 819, 823, 827, 833, 852, 866, 867, 869, 878, 890, 894, 911, 922, 941, 943, 945, 953, 974, 979, 980, 981, 990, 995, 1000, 1001, 1002, 1027, 1050, 1061, 1063, 1073, 1077, 1092, 1098, 1099, 1106, 1135, 1142, 1171, 1174, 1267, 1270, 1276, 1297, 1311, 1313, 1323, 1327, 1328, 1329, 1331, 1334, 1339, 1344, 1345, 1354, 1357, 1373, 1389, 1390, 1403, 1411, 1414, 1434, 1447, 1448, 1458, 1468, 1482, 1484, 1508, 1513], "highest_longitudinal_frequency_at_gamma_cm-1": 1520, "frequencies_at_zone_boundary_cm-1": {"q = (1/2, 0, 1/2)": [46, 46, 60, 60, 74, 74, 94, 94, 104, 104, 111, 111, 121, 121, 130, 130, 138, 138, 149, 149, 154, 154, 166, 166, 171, 171, 184, 184, 191, 191, 200, 200, 207, 207, 219, 219, 223, 223, 225, 225, 236, 236, 244, 244, 266, 266, 267, 267, 276, 276, 295, 295, 302, 302, 316, 316, 323, 323, 327, 327, 350, 350, 361, 361, 383, 383, 395, 395, 411, 411, 426, 426, 446, 446, 462, 462, 469, 469, 476, 476, 494, 494, 508, 508, 525, 525, 545, 545, 557, 557, 570, 570, 591, 591, 592, 592, 605, 605, 633, 633, 638, 638, 648, 648, 658, 658, 661, 661, 673, 673, 675, 675, 677, 677, 688, 688, 707, 707, 714, 714, 717, 717, 734, 734, 771, 771, 782, 782, 791, 791, 798, 798, 826, 826, 830, 830, 867, 867, 877, 877, 895, 895, 916, 916, 930, 930, 946, 946, 968, 968, 974, 974, 986, 986, 993, 993, 1013, 1013, 1051, 1051, 1066, 1066, 1080, 1080, 1095, 1095, 1102, 1102, 1154, 1154, 1163, 1163, 1266, 1266, 1287, 1287, 1313, 1313, 1324, 1324, 1331, 1331, 1333, 1333, 1341, 1341, 1358, 1358, 1366, 1366, 1403, 1403, 1418, 1418, 1430, 1430, 1449, 1449, 1466, 1466, 1498, 1498, 1504, 1504], "q = (0, 1/2, 0)": [55, 55, 73, 73, 88, 88, 92, 92, 102, 102, 112, 112, 117, 117, 128, 128, 132, 132, 139, 139, 151, 151, 160, 160, 164, 164, 183, 183, 192, 192, 198, 198, 203, 203, 215, 215, 229, 229, 242, 242, 249, 249, 258, 258, 262, 262, 275, 275, 279, 279, 287, 287, 300, 300, 316, 316, 325, 325, 329, 329, 343, 343, 346, 346, 388, 388, 391, 391, 411, 411, 419, 419, 444, 444, 448, 448, 474, 474, 485, 485, 504, 504, 512, 512, 525, 525, 540, 540, 551, 551, 563, 563, 596, 596, 605, 605, 619, 619, 624, 624, 637, 637, 641, 641, 652, 652, 668, 668, 671, 671, 679, 679, 684, 684, 686, 686, 703, 703, 711, 711, 713, 713, 727, 727, 771, 771, 772, 772, 794, 794, 798, 798, 825, 825, 846, 846, 861, 861, 885, 885, 888, 888, 925, 925, 935, 935, 942, 942, 958, 958, 966, 966, 982, 982, 999, 999, 1024, 1024, 1045, 1045, 1054, 1054, 1080, 1080, 1089, 1089, 1114, 1114, 1142, 1142, 1173, 1173, 1269, 1269, 1286, 1286, 1323, 1323, 1329, 1329, 1331, 1331, 1337, 1337, 1344, 1344, 1350, 1350, 1370, 1370, 1385, 1385, 1419, 1419, 1423, 1423, 1450, 1450, 1479, 1479, 1486, 1486, 1516, 1516], "q = (1/2, 1/2, 0)": [58, 58, 68, 68, 86, 86, 92, 92, 100, 100, 112, 112, 115, 115, 134, 134, 141, 141, 144, 144, 156, 156, 162, 162, 176, 176, 182, 182, 186, 186, 200, 200, 202, 202, 204, 204, 225, 225, 236, 236, 240, 240, 248, 248, 257, 257, 271, 271, 278, 278, 291, 291, 309, 309, 321, 321, 325, 325, 330, 330, 352, 352, 358, 358, 387, 387, 389, 389, 409, 409, 414, 414, 447, 447, 453, 453, 475, 475, 480, 480, 502, 502, 509, 509, 524, 524, 542, 542, 563, 563, 569, 569, 587, 587, 594, 594, 609, 609, 631, 631, 637, 637, 642, 642, 652, 652, 658, 658, 671, 671, 676, 676, 684, 684, 688, 688, 704, 704, 711, 711, 717, 717, 747, 747, 770, 770, 775, 775, 794, 794, 799, 799, 822, 822, 842, 842, 864, 864, 873, 873, 886, 886, 921, 921, 940, 940, 953, 953, 962, 962, 968, 968, 979, 979, 998, 998, 1026, 1026, 1048, 1048, 1062, 1062, 1077, 1077, 1093, 1093, 1100, 1100, 1140, 1140, 1172, 1172, 1268, 1268, 1287, 1287, 1325, 1325, 1327, 1327, 1331, 1331, 1336, 1336, 1342, 1342, 1352, 1352, 1354, 1354, 1383, 1383, 1417, 1417, 1429, 1429, 1444, 1444, 1476, 1476, 1494, 1494, 1524, 1524], "q = (0, 0, 1/2)": [59, 59, 73, 73, 85, 85, 93, 93, 101, 101, 110, 110, 120, 120, 124, 124, 143, 143, 149, 149, 153, 153, 161, 161, 170, 170, 176, 176, 183, 183, 191, 191, 202, 202, 215, 215, 222, 222, 229, 229, 244, 244, 254, 254, 270, 270, 274, 274, 276, 276, 294, 294, 309, 309, 315, 315, 322, 322, 331, 331, 342, 342, 352, 352, 383, 383, 392, 392, 415, 415, 424, 424, 447, 447, 464, 464, 472, 472, 475, 475, 485, 485, 520, 520, 530, 530, 532, 532, 554, 554, 570, 570, 578, 578, 601, 601, 626, 626, 629, 629, 640, 640, 650, 650, 655, 655, 661, 661, 667, 667, 677, 677, 680, 680, 694, 694, 703, 703, 711, 711, 721, 721, 723, 723, 772, 772, 777, 777, 789, 789, 800, 800, 818, 818, 854, 854, 864, 864, 869, 869, 893, 893, 913, 913, 922, 922, 948, 948, 970, 970, 979, 979, 987, 987, 991, 991, 1005, 1005, 1048, 1048, 1060, 1060, 1089, 1089, 1096, 1096, 1104, 1104, 1154, 1154, 1164, 1164, 1269, 1269, 1282, 1282, 1315, 1315, 1324, 1324, 1333, 1333, 1340, 1340, 1342, 1342, 1352, 1352, 1367, 1367, 1385, 1385, 1420, 1420, 1432, 1432, 1464, 1464, 1473, 1473, 1485, 1485, 1519, 1519], "q = (1/2, 0, 0)": [63, 67, 74, 76, 80, 89, 90, 93, 102, 103, 110, 115, 116, 121, 124, 132, 135, 138, 138, 143, 146, 147, 156, 161, 171, 172, 175, 177, 182, 188, 188, 192, 198, 199, 204, 218, 221, 223, 224, 234, 235, 241, 243, 247, 265, 266, 270, 275, 278, 281, 293, 309, 315, 317, 317, 321, 324, 326, 335, 335, 337, 343, 349, 354, 380, 386, 389, 396, 414, 417, 422, 428, 447, 449, 453, 466, 470, 474, 474, 481, 494, 500, 511, 511, 522, 531, 535, 535, 551, 553, 556, 569, 579, 590, 601, 601, 604, 610, 625, 639, 642, 650, 650, 653, 654, 654, 669, 670, 672, 672, 677, 683, 683, 686, 688, 699, 704, 704, 707, 713, 718, 723, 725, 738, 768, 774, 778, 779, 792, 794, 797, 801, 807, 821, 823, 855, 864, 870, 874, 878, 892, 893, 894, 899, 924, 946, 947, 948, 949, 972, 977, 983, 994, 995, 999, 999, 1002, 1022, 1039, 1051, 1052, 1067, 1075, 1079, 1095, 1098, 1100, 1122, 1141, 1143, 1171, 1175, 1270, 1270, 1273, 1292, 1314, 1317, 1321, 1326, 1333, 1335, 1338, 1339, 1340, 1353, 1355, 1355, 1363, 1368, 1369, 1393, 1406, 1422, 1424, 1425, 1446, 1455, 1463, 1487, 1495, 1495, 1507, 1517], "q = (0, 1/2, 1/2)": [64, 64, 71, 71, 88, 88, 97, 97, 103, 103, 108, 108, 121, 121, 121, 121, 136, 136, 155, 155, 160, 160, 166, 166, 170, 170, 176, 176, 190, 190, 197, 197, 207, 207, 216, 216, 228, 228, 229, 229, 245, 245, 257, 257, 258, 258, 271, 271, 284, 284, 285, 285, 303, 303, 311, 311, 326, 326, 327, 327, 347, 347, 360, 360, 387, 387, 388, 388, 411, 411, 414, 414, 446, 446, 454, 454, 474, 474, 477, 477, 509, 509, 509, 509, 520, 520, 541, 541, 565, 565, 575, 575, 589, 589, 594, 594, 604, 604, 627, 627, 636, 636, 649, 649, 652, 652, 658, 658, 671, 671, 673, 673, 685, 685, 693, 693, 696, 696, 709, 709, 710, 710, 731, 731, 772, 772, 774, 774, 794, 794, 795, 795, 834, 834, 839, 839, 871, 871, 873, 873, 912, 912, 917, 917, 938, 938, 941, 941, 966, 966, 968, 968, 979, 979, 979, 979, 1038, 1038, 1043, 1043, 1066, 1066, 1079, 1079, 1094, 1094, 1100, 1100, 1154, 1154, 1158, 1158, 1272, 1272, 1281, 1281, 1327, 1327, 1328, 1328, 1332, 1332, 1334, 1334, 1344, 1344, 1346, 1346, 1363, 1363, 1382, 1382, 1422, 1422, 1422, 1422, 1459, 1459, 1473, 1473, 1490, 1490, 1522, 1522], "q = (1/2, 1/2, 1/2)": [64, 64, 80, 80, 90, 90, 97, 97, 110, 110, 118, 118, 126, 126, 131, 131, 138, 138, 150, 150, 156, 156, 161, 161, 171, 171, 176, 176, 186, 186, 198, 198, 210, 210, 217, 217, 229, 229, 231, 231, 242, 242, 248, 248, 265, 265, 266, 266, 289, 289, 289, 289, 297, 297, 300, 300, 326, 326, 334, 334, 344, 344, 347, 347, 387, 387, 391, 391, 413, 413, 416, 416, 449, 449, 449, 449, 469, 469, 482, 482, 504, 504, 513, 513, 527, 527, 540, 540, 556, 556, 561, 561, 598, 598, 610, 610, 618, 618, 622, 622, 639, 639, 648, 648, 648, 648, 655, 655, 670, 670, 671, 671, 684, 684, 692, 692, 696, 696, 703, 703, 720, 720, 723, 723, 772, 772, 772, 772, 795, 795, 795, 795, 833, 833, 850, 850, 867, 867, 875, 875, 916, 916, 917, 917, 938, 938, 942, 942, 962, 962, 968, 968, 977, 977, 980, 980, 1031, 1031, 1049, 1049, 1064, 1064, 1073, 1073, 1096, 1096, 1102, 1102, 1154, 1154, 1162, 1162, 1271, 1271, 1281, 1281, 1327, 1327, 1327, 1327, 1335, 1335, 1336, 1336, 1345, 1345, 1351, 1351, 1369, 1369, 1374, 1374, 1419, 1419, 1429, 1429, 1452, 1452, 1468, 1468, 1500, 1500, 1508, 1508]}, "dispersion_cm-1": {"(ζ, 0, 0)": {"ζ = 0": [0, 0, 0, 68, 82, 84, 88, 93, 97, 97, 108, 108, 110, 114, 118, 128, 128, "…", 1482, 1484, 1502, 1508, 1513], "ζ = 1/4*": [37, 43, 62, 73, 82, 85, 90, 91, 97, 103, 108, 110, 114, 119, 121, "…", 1485, 1488, 1500, 1507, 1515], "ζ = 1/2": [63, 67, 74, 76, 80, 89, 90, 93, 102, 103, 110, 115, 116, 121, 123, "…", 1487, 1495, 1495, 1507, 1517]}, "(0, ζ, 0)": {"ζ = 0": [0, 0, 0, 68, 82, 84, 88, 93, 96, 103, 108, 108, 109, 114, 118, 127, 128, "…", 1468, 1482, 1484, 1513, 1520], "ζ = 1/4*": [28, 49, 63, 75, 85, 86, 87, 96, 98, 100, 105, 106, 109, 116, 117, "…", 1474, 1484, 1485, 1514, 1519], "ζ = 1/2": [55, 55, 73, 73, 88, 88, 92, 92, 102, 102, 112, 112, 117, 117, 128, 128, 132, 132, 139, 139, 151, 151, 160, 160, 164, 164, 183, 183, 192, 192, "…", 1423, 1423, 1450, 1450, 1479, 1479, 1486, 1486, 1516, 1516]}, "(0, 0, ζ)": {"ζ = 0": [0, 0, 0, 68, 82, 84, 88, 93, 97, 97, 108, 108, 112, 114, 118, 128, 128, "…", 1482, 1484, 1508, 1513, 1514], "ζ = 1/4*": [38, 50, 60, 70, 78, 84, 90, 95, 95, 100, 104, 110, 112, 118, 119, "…", 1478, 1479, 1503, 1515, 1517], "ζ = 1/2": [59, 59, 73, 73, 85, 85, 93, 93, 101, 101, 111, 111, 120, 120, 124, 124, 143, 143, 149, 149, 153, 153, 161, 161, 170, 170, 176, 176, 183, 183, "…", 1432, 1432, 1464, 1464, 1473, 1473, 1485, 1485, 1519, 1519]}}, "density_of_states": {"bin_width_cm-1": 100, "percent_of_modes": [4, 12, 10, 8, 7, 7, 10, 7, 5, 7, 5, 3, 2, 8, 5, 1]}, "mean_frequency_cm-1": 674, "mean_frequency_by_element_cm-1": {"Ca": 208, "B": 903, "O": 584}, "debye_temperature_of_the_mean_frequency_K": 1294, "widest_gap_cm-1": 91, "branch_groups": [{"branches": 64, "range_cm-1": [0, 363], "kinetic_energy_percent": {"O": 69, "Ca": 18, "B": 13}}, {"branches": 8, "range_cm-1": [379, 432], "kinetic_energy_percent": {"O": 81, "B": 16}}, {"branches": 52, "range_cm-1": [443, 758], "kinetic_energy_percent": {"O": 61, "B": 39}}, {"branches": 48, "range_cm-1": [768, 1175], "kinetic_energy_percent": {"O": 60, "B": 40}}, {"branches": 4, "range_cm-1": [1266, 1299], "kinetic_energy_percent": {"B": 63, "O": 37}}, {"branches": 28, "range_cm-1": [1311, 1525], "kinetic_energy_percent": {"B": 71, "O": 29}}], "zero_point_energy_meV_per_atom": 125.4, "vibrational_free_energy_meV_per_atom": {"50 K": 125, "100 K": 124, "200 K": 119, "298 K": 110, "600 K": 55, "1000 K": -63}, "vibrational_entropy_J_per_K_mol_atoms": {"50 K": 0.7, "100 K": 2.7, "200 K": 7.2, "298 K": 11.5, "600 K": 22.8, "1000 K": 33.6}, "isochoric_heat_capacity_J_per_K_mol_atoms": {"50 K": 1.6, "100 K": 4.4, "200 K": 9.0, "298 K": 12.7, "600 K": 19.5, "1000 K": 22.5}, "isochoric_specific_heat_at_298_K_J_per_g_K": 0.816, "mean_on_site_force_constant_N_per_m": {"Ca": 133, "B": 623, "O": 456}, "rms_displacement_along_one_axis_at_298_K_Å": {"Ca": 0.1, "B": 0.084, "O": 0.097}, "rms_displacement_along_one_axis_at_0_K_Å": {"Ca": 0.052, "B": 0.053, "O": 0.057}, "rms_displacement_by_axis_at_298_K_Å": {"Ca": {"a": 0.101, "b": 0.109, "c": 0.107}, "B": {"a": 0.088, "b": 0.085, "c": 0.082}, "O": {"a": 0.103, "b": 0.099, "c": 0.092}}}, "structure": {"cell": {"a": 9.81, "b": 8.715, "c": 9.094, "beta": 116.8}, "sites": [["Ca", "4e", 0.2208, 0.1155, 0.4611], ["B", "4e", 0.0824, 0.0254, 0.7641], ["B", "4e", 0.0815, 0.735, 0.3776], ["B", "4e", 0.2167, 0.53, 0.5624], ["B", "4e", 0.3251, 0.5542, 0.2532], ["B", "4e", 0.4433, 0.1199, 0.2808], ["B", "4e", 0.4981, 0.2277, 0.0596], ["O", "4e", 0.0237, 0.6331, 0.2495], ["O", "4e", 0.0509, 0.6124, 0.8504], ["O", "4e", 0.1547, 0.0768, 0.9362], ["O", "4e", 0.169, 0.6822, 0.5344], ["O", "4e", 0.1961, 0.033, 0.6982], ["O", "4e", 0.3189, 0.0064, 0.219], ["O", "4e", 0.3741, 0.6382, 0.3966], ["O", "4e", 0.4048, 0.549, 0.1632], ["O", "4e", 0.4216, 0.2308, 0.1531], ["O", "4e", 0.4302, 0.1902, 0.4192]], "relaxed_in": "r²SCAN", "starting_structure": "a calculated one from the Materials Project"}, "ground_state": {"method": "r²SCAN", "program": "dft", "energy_above_hull_meV_per_atom": 0, "magnetic_order": "none"}, "notes_on_the_results": {"notes": ["The zone's boundary is listed only where a wave doubles the cell. The softest mode there has 61% of its kinetic energy on O, 23% on B and 16% on Ca."]}, "run_times": {"this_property": ["r²SCAN single point, 460 runs: from 19 s (68 atoms, 32 k-points) to 2.4 min (136 atoms, 16 k-points) on 16 vCPUs, summing to 8.7 h.", "r²SCAN DFPT permittivity and Born charges with their ground state (68 atoms, 16 k-points, further k-points of its own for the field's response): 78 s on 16 vCPUs (Intel Xeon).", "phonopy, phonon spectrum and thermal properties from given force constants (68 atoms): 21 s on 4 vCPUs (AMD EPYC).", "phonopy, phonon density of states from given force constants (68 atoms): 6 s on 4 vCPUs (AMD EPYC).", "phonopy, phonon dispersion from given force constants (68 atoms): 3 s on 4 vCPUs (AMD EPYC).", "Together these used 140 vCPU-hours."]}}